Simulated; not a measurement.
{"formula": "SrTeSe2", "space_group": "Pm", "property": "point defect", "of": {"defect": "Cl on Se's site", "site": ["Se", "2c", 0.5133, 0.2546, 0.1405]}, "method": {"name": "DD-RSH-CAM supercell at one k-point, with the atoms held where r²SCAN+rVV10 left them after a search in PBEsol, and corrected for its size", "program": "VASP 6.6.1, with our DFT code for the band gap and the permittivities, and pydefect 0.10.1 for the correction", "known_error": "Seventeen donors' levels were 0.19 eV from measured ones on average, but the six deeper than 0.1 eV were 0.4 off and the worst 1.7."}, "notes": ["Charges from +1 to −1 were calculated, in a supercell of 48 atoms whose images lie 11.5 Å apart. There, at one mean-value k-point, away from Γ, VASP relaxed eleven defect structures with PBEsol, and then, with r²SCAN+rVV10, the best at each charge that the defect held. A relaxation stops, often at its first step in the second functional, once it is predicted to gain under 4 meV more in the first or 8 meV in the second, and that gain is counted. One that runs out of steps may have up to 50 meV left. The size correction (after Kumagai and Oba) uses a static permittivity of 9 to 41 by axis. Of two sites it is on the one that is lowest at a charge of +1, by 0.14 eV in PBEsol. Its other charges were started only there, and on another site its levels may differ.", "Only the nearest neighbours are listed, so longer bonds may be left out.", "A shallow level's depth isn't the hybrid's own, since the model takes its mass and permittivity from the study in r²SCAN.", "The remaining notes are on the crystal's structure and ground state.", "Without spin–orbit coupling, a narrow gap in r²SCAN+rVV10 of a compound of Sb, Te, Hg or Tl can be too wide as well as too narrow.", "With spin–orbit coupling a gap in r²SCAN+rVV10 is usually too narrow, so it needn't be nearer the real one than the gap without."], "caution": "Some of these results are doubtful; see the notes after them.", "values": {"host_band_gap_eV": 0.97, "stable_charges": [1, 0], "transition_levels": [{"charges": "+1/0", "above_valence_band_eV": 0.97, "below_conduction_band_eV": 0.0, "kind": "shallow donor"}]}, "structure": {"cell": {"a": 4.434, "b": 7.746, "c": 7.077, "beta": 92.34}, "sites": [["Sr", "1a", 0, 0, 0], ["Sr", "1b", 0.0126, 0.5, 0.3013], ["Te", "1a", 0.2559, 0, 0.4734], ["Te", "1b", 0.3258, 0.5, 0.8731], ["Se", "2c", -0.0094, 0.25, 0.6492], ["Se", "2c", 0.5133, 0.2546, 0.1405]], "relaxed_in": "r²SCAN+rVV10", "starting_structure": "a calculated one from the Alexandria database"}, "ground_state": {"method": "r²SCAN+rVV10", "program": "our DFT code", "energy_above_hull_meV_per_atom": 56, "magnetic_order": "none"}, "notes_on_the_results": {"notes": ["VASP then ran DD-RSH-CAM on two of the defect's structures and on the perfect cell, with the atoms held. Those are the states that were stable in r²SCAN or might become so, and the hybrid hasn't tested any other charge. The valence-band top is the perfect cell's highest level, moved by r²SCAN's step from its k-point to the true top, and the gap of 1.0 eV is DD-RSH-CAM's by our DFT code. These values leave out spin–orbit coupling, which narrows the ground state's gap by 0.12 eV. DD-RSH-CAM's share of exact exchange falls from 100% at short range to 9% at long range, which is the inverse of the crystal's electronic permittivity, and is half way between at 0.4 Å.", "As the Fermi level rises through the gap, the defect's charge goes from +1 to 0. (+1/0) is shallow: no deeper state of its electron was found, and a hydrogen-like model with a calculated band mass of 0.28 free-electron masses binds it by under 0.01 eV. No negative state was found to be stable in the gap.", "Counting from the valence-band top, the study from r²SCAN+rVV10's energies, in HSE06's gap of 0.9 eV, has (+1/0) shallow, under 0.01 eV from the conduction-band bottom by a hydrogen-like model.", "At a charge of +1, it has 4 Sr at 3.03 to 3.25 Å and 2 Te at 3.18 to 3.44 Å, where Se had 2 Te at 2.79 to 3.31 Å and 4 Sr at 3.10 to 3.17 Å.", "In DD-RSH-CAM some of the charge is in a band at a charge of 0, so that state is left out.", "At a charge of −1 the extra electrons spread widely from each of the search's usual starting structures that settled in PBEsol, whose conduction band lies too low. So four distorted starting structures were relaxed again at a k-point where that band lies 0.35 eV higher. None gave a settled structure with those electrons localised in the gap. A DX centre isn't ruled out.", "These further numbers aren't settled. A state at a charge of 0 isn't counted, since some of the charge is in a band. If it is counted, then by DD-RSH-CAM's own states, at +1 and 0, (+1/0) lies 0.11 eV inside the conduction band. The energy of so spread an electron depends on the cell. At its one k-point, the perfect crystal's lowest empty level lies 0.30 eV above the conduction-band bottom, and the electron gains up to 0.15 eV by exchange with itself."]}, "run_times": {"this_property": ["Our DFT code, r²SCAN DFPT permittivity and Born charges with their ground state (8 atoms, 90 k-points, 420-point k-mesh for the density and further k-points of its own for the field's response): 77 s on 16 vCPUs (AMD EPYC).", "Our DFT code, RPA@r²SCAN dielectric matrix at one q-point with its ground state (8 atoms, 2 k-points, 1,013 empty bands, 150 eV screening cutoff): 10 s on 16 vCPUs (AMD EPYC).", "Our DFT code, DD-RSH-CAM single point (8 atoms, 72 k-points): 1.9 min on 16 vCPUs (AMD EPYC).", "Our DFT code, DD-RSH-CAM's screened stand-in single point with band energies (8 atoms, 72 k-points, bands at 4 k-points): 2.2 min on 16 vCPUs (AMD EPYC).", "Our DFT code, r²SCAN single point, 2 runs (8 atoms): 14 s (45 k-points) and 21 s (168 k-points) on 4 vCPUs (AMD EPYC).", "Our DFT code, r²SCAN single point with band energies (8 atoms, 90 k-points, bands at 176 k-points): 17 s on 16 vCPUs (AMD EPYC).", "Our DFT code, r²SCAN single point with band energies, 2 runs (8 atoms, 90 k-points): 19 s (bands at 20 k-points) and 25 s (bands at 30 k-points) on 4 vCPUs (AMD EPYC).", "Our DFT code, HSE06 single point with band energies (8 atoms, 72 k-points, bands at 4 k-points): 2.3 min on 16 vCPUs (AMD EPYC).", "Our DFT code, r²SCAN single point with band energies (8 atoms, 84 k-points, bands at 4 k-points): 17 s on 4 vCPUs (Intel Xeon).", "Our DFT code, r²SCAN DFPT Γ-point phonons, permittivity and Born charges with their ground state (8 atoms, 90 k-points, 420-point k-mesh for the density and further k-points of its own for the field's response): 90 s on 16 vCPUs (AMD EPYC).", "pydefect, finite-size charge corrections, 11 runs: 2 to 3 s each on 4 vCPUs (AMD EPYC), summing to 23 s.", "Its runs, timed or not, include those on the perfect crystal, and the semilocal search for the defect's structures."]}}